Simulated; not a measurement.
{"material": "amorphous Zn₅₄Ga₄₆ oxide", "family": "amorphous oxide semiconductors", "design": {"base": "Zn", "second": "Ga", "second_percent": 46, "third": null, "third_percent": 0, "fourth": null, "fourth_percent": 0}, "nominal_atomic_percent": {"Ga": 20.63, "O": 55.16, "Zn": 24.22}, "method": "The learned potential PET-MAD-S 1.6 cooled 6 melts of about 97 atoms (starting temperature 2800 to 3300 K) at 63 to 180 K/ps, with its pressure corrected to DFT's, to 45% of their starting temperature, and then to 300 K in a few ps. r²SCAN+rVV10 then relaxed each glass's atoms and volume at 0 K. Springs kept the hot anions from pairing. So fast a quench leaves more disorder than a real glass has, and the composition may really crystallise or unmix. VASP then calculated the cells in r²SCAN+rVV10 at one k-point, without spin. A cell counts as relaxed if no force is over 0.15 eV/Å. A learned potential proposes how the ions follow a strain or a field, and directions in which it slides are pinned. That can leave one cell's modulus a fifth too high. The moduli are Voigt's averages, an upper bound. Neighbours are counted within 1.32 times the cation's usual distance to its three nearest anions, and their means are over the cations. The mean bond length averages each kind of bond's median. The formation energy is from the elements' crystals and molecules, whose runs had their own cutoff and k-meshes, with no correction. The electrons' responses are plain r²SCAN's. ε∞ is from our DFT code, by perturbation theory on a 3×3×3 mesh, with the cells as VASP had relaxed them. The ions' part of κ is VASP's, with Born charges from a finite field at one k-point. The spectrum is VASP's, of independent electrons on a 3×3×3 mesh, with the empty bands raised by HSE06's shift. Tauc's line is fitted where α is 30,000 to 200,000 per cm, and no gap is given where it ends well below the cells' lowest transitions. The index is at 633 nm, from our DFT code's ε∞, with that spectrum's dispersion.", "check_against_measurements": {"summary": "Against measurements on dense films and bulk glasses of oxides and oxynitrides, this method's mean error, and its root-mean-square error in a change, were: density 1% low and 5% (45 cases); Young's modulus 18% low and 21% (29 cases); index 1% high and 3% (34 cases); dielectric constant κ 3% low and 37% (76 cases); Tauc gap 13% low and 23% (31 cases, and 1 with no value). Over amorphous materials of all sorts, they were 1% high and 2% for 50 bond lengths, and 1% high and 13% for 53 coordination numbers. No formation energy or thermal conductivity was compared. Those cases had ε∞ from VASP's finite field at one k-point, so the index and κ with our DFT code's ε∞ haven't been compared with measurements.", "properties": {"density": {"bar": "met", "least_change_taken_as_resolved": "12%"}, "Young's modulus": {"bar": "missed, with an error in a change of 21% (23% among films), against a bar of 11% and 64% for predicting no change", "least_change_taken_as_resolved": "26%"}, "refractive index": {"bar": "missed, with an error in a change of 4.1% among films, against a bar of 3.5% and 19% for predicting no change", "least_change_taken_as_resolved": "7%"}, "dielectric constant κ": {"bar": "missed, with an error in a change of 37% (45% among films), against a bar of 15% and 90% for predicting no change", "least_change_taken_as_resolved": "57%"}, "mean bond length": {"bar": "missed, with an error in a change of 2.7% among films, against a bar of 2% and 22% for predicting no change", "least_change_taken_as_resolved": "4%"}, "mean coordination number": {"bar": "missed, with an error in a change of 13% (15% among films), against a bar of 10% and 69% for predicting no change", "least_change_taken_as_resolved": "17%"}}}, "density_g_per_cm3": {"mean": 5.3, "standard_error": 0.038, "cells": 6}, "youngs_modulus_gpa": {"mean": 97.596, "standard_error": 1.551, "cells": 6}, "refractive_index": {"mean": 1.985, "standard_error": 0.008, "cells": 4}, "static_dielectric_constant": {"mean": 11.608, "standard_error": 0.409, "cells": 4}, "mean_coordination": {"mean": 4.245, "standard_error": 0.021, "cells": 6}, "mean_bond_length_angstrom": {"mean": 1.928, "standard_error": 0.002, "cells": 6}, "formation_energy_ev_per_atom": {"mean": -1.784, "standard_error": 0.005, "cells": 6}, "reuss_lower_bound_on_youngs_modulus_gpa": 91.236, "neighbours": {"Ga": {"O": {"number": 4.375, "median_distance_angstrom": 1.874}}, "O": {"Ga": {"number": 1.636, "median_distance_angstrom": 1.874}, "Zn": {"number": 1.816, "median_distance_angstrom": 1.977}}, "Zn": {"O": {"number": 4.135, "median_distance_angstrom": 1.977}}}, "notes_on_the_results": {"remarks": ["1 of the 6 melts showed Bragg peaks at first, and ended amorphous only when cooled again, faster.", "HSE06's highest filled and lowest empty levels at Γ, which may be a defect's, lie 2.98, 2.95, 3.04, 2.96 eV apart in the cells. It puts the six levels on each side of the gap 1.30 eV further apart, on average, than r²SCAN does.", "No Tauc gap is given, since the fitted line ends below the cells' lowest transitions.", "The cells' own indices are 1.982, 2.006, 1.986, 1.965, and those cells' mean density is 5.292 g/cm³."]}, "run_times": ["melt and quench on the learned potential PET-MAD-S 1.6, 6 runs (96 to 98 atoms): 5,870 to 8,050 s each on 4 vCPUs (AMD EPYC).", "r²SCAN response to a field in our DFT code, 4 runs (96 to 98 atoms): 24 to 33 s each on one H100."]}